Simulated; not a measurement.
{"formula": "HgGa4As4S", "space_group": "R3m", "property": "surface energy and band edges", "of": {"face": "(0 0 0 1)", "terminations": ["As, with Ga at 0.79 Å, As at 3.25 Å, Ga at 4.06 Å, As at 6.52 Å, Ga at 7.33 Å and As at 9.79 Å beneath it as cut", "Hg, with S at 1.20 Å beneath it as cut"]}, "method": {"name": "r²SCAN on a slab", "program": "dft"}, "notes": ["The cut breaks 7.1 Hg–As (2.55 Å) bonds per nm², for the two new faces together.", "The slab's two sides differ, so its energy and stress are their means, and any pair of numbers is in the order of the terminations.", "The slab is bare and stoichiometric. A learned potential (PET-OMat) chose its cut.", "The values leave out spin–orbit coupling."], "caution": "Some of these results are doubtful; see the notes after them.", "values": {"mean_surface_energy_J_per_m2": null, "ionisation_energy_eV": null, "electron_affinity_eV": null}, "structure": {"cell": {"a": 4.024, "c": 49.834}, "sites": [["Hg", "3a", 0, 0, 0], ["Ga", "3a", 0, 0, 0.1982], ["Ga", "3a", 0, 0, 0.4004], ["Ga", "3a", 0, 0, 0.5968], ["Ga", "3a", 0, 0, 0.7993], ["As", "3a", 0, 0, 0.0511], ["As", "3a", 0, 0, 0.2475], ["As", "3a", 0, 0, 0.4497], ["As", "3a", 0, 0, 0.8486], ["S", "3a", 0, 0, 0.6426]], "relaxed_in": "r²SCAN", "starting_structure": "a calculated one, made by putting other elements into a structure from the Materials Project or the Crystallography Open Database and relaxing it with the learned potential PET-OMat", "slab": {"atoms": 40, "thickness_A": 33.2, "surface_cell": {"a": 4.02, "b": 6.97, "gamma": 90.0}}}, "ground_state": {"method": "r²SCAN", "program": "dft", "energy_above_hull_meV_per_atom": 13, "magnetic_order": "none"}, "notes_on_the_results": {"notes": ["As cut, the slab has an electric field inside, from a polar cut or from charge that passes between its sides, and it wasn't relaxed. Another termination of this face needn't have one. Such a field tilts a slab's levels, and makes its energy depend on its thickness. So its figures are unreliable, and none is given as a value.", "The remaining notes are on the crystal's structure and ground state.", "Without spin–orbit coupling, a narrow gap in r²SCAN of a compound of Sb, Te, Hg or Tl can be too wide as well as too narrow."], "on_the_method": {"known_error": "None applies, since it gives no value."}}, "run_times": {"this_property": ["The learned potential PET-OMat, first guess at the structure, which DFT may not use (10 atoms): 11 s on 4 vCPUs (AMD EPYC).", "The learned potential PET-OMat, screening and relaxations of candidate slabs, 4 runs (at most 128 atoms): from 47 s (1 face) to 8.5 min (14 faces) on 16 vCPUs, summing to 12 min.", "r²SCAN relaxation in a fixed cell, 7 runs (cell with vacuum): from 39 s (20 atoms, 24 k-points, 5 steps) to 5.5 min (90 atoms, 8 k-points, 6 steps) on 16 vCPUs (AMD EPYC), summing to 17 min.", "r²SCAN single point, 28 runs: from 28 s (20 atoms, 68 k-points) to 8.5 min (90 atoms, 28 k-points, cell with vacuum) on 16 vCPUs (AMD EPYC), summing to 72 min.", "r²SCAN single point, 3 runs: from 34 s (10 atoms, 119 k-points) to 50 s (20 atoms, 15 k-points, cell with vacuum) on 4 vCPUs (AMD EPYC), summing to 2.2 min.", "r²SCAN single point (180 atoms, 14 k-points, cell with vacuum): 16 min on 32 vCPUs (Intel Xeon).", "r²SCAN single point with band energies, 2 runs (90 atoms, cell with vacuum): 5.1 min (7 k-points, bands at 15 k-points) and 6.5 min (10 k-points, bands at 17 k-points) on 16 vCPUs (AMD EPYC).", "r²SCAN single point with band energies (10 atoms, 100 k-points, bands at 1 k-point): 16 s on 4 vCPUs (AMD EPYC).", "HSE06 single point (10 atoms, 100 k-points): 29 s on 16 vCPUs (AMD EPYC).", "HSE06 single point, 2 runs (cell with vacuum): 8.7 min (20 atoms, 15 k-points) and 47 min (60 atoms, 3 k-points) on 16 vCPUs (AMD EPYC).", "HSE06 single point (60 atoms, 4 k-points, cell with vacuum): 37 min on 32 vCPUs (AMD EPYC).", "Together these used 74 vCPU-hours.", "These runs were for 7 cuts of its faces together."]}}